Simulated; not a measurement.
{"property": "formation energy and charge levels of a defect in a 2D semiconductor or insulator", "host": "monolayer GaTe (GaSe type)", "formula": "GaTe", "defect": "Au on a site of Te", "symbol": "Au_Te", "series": ["Atoms on a site of Te, in monolayer GaTe, with what is put in changing", "Monolayers with Au on the site of an anion, with the host changing"], "method": "Plane-wave PAW DFT in our DFT code, on a free-standing monolayer that repeats only in its plane, with no symmetry and no vibrations. r²SCAN+rVV10 made 68 rough relaxations in a cell of 36 sites at one k-point, from different sites, remade bonds, random moves and net spins, and from the lowest neutral shapes among 120 relaxations in a learned potential. The search had no starts from the learned potential PET-MAD. In 3,051 other cases its starts gave a neutral form over 0.1 eV (4% of a typical gap) below the other first starts' in 1.0%, and such a form of another defect in 2.4%. That test covered only neutral states. r²SCAN+rVV10 relaxed the lowest few at each charge in the main cell of 144 sites at Γ, and HSE06, which has no dispersion here, relaxed the lowest few of those, and each charge's shape at the next. r²SCAN+rVV10 also tried HSE06's lowest. rev-vdW-DF2 relaxed only r²SCAN+rVV10's lowest, or failing that HSE06's. Each of these three functionals has its own lattice, which is held. Forces were brought under 0.025 eV/Å. The charges from −2 to +2 were tried. The screened hybrid is a single point on HSE06's structure. It is r²SCAN with a share of exact exchange that follows the sheet's calculated screening, from 11% at short range to 100% at long range. Spin–orbit coupling is only in the values that name it, which are single points with any moment along the normal. Each listed charge's lowest state in the main cell was tested by our DFT code's search for lower electronic states. A charged cell is corrected to a lone defect by our own form of the dielectric-slab correction (after Komsa and others, Phys. Rev. X 4, 031044), with r²SCAN+rVV10's static polarisabilities and the far atoms' potentials.", "lab_check_and_known_error": "This kind missed its lab check for levels, sites and ionisation energies, and passed it for the type of doping. The levels were measured by tunnelling in Mo and W dichalcogenides on substrates, while these sheets are free, and are themselves uncertain by 0.1 to 0.35 eV. With spin–orbit shifts added, HSE06's one-electron levels missed 21 measured depths by 0.30 eV on average (14% of the gap, against a mark of 10%), mostly by being shallower, and ordered 87% of clearly different pairs rightly. Its charge transition levels missed 12 by 0.29 eV (15%), the screened hybrid's by 0.27 (14%), and both ordered only 55% rightly. HSE06 had the measured type of doping in 24 of 26 cases, and the site, shape or spin in 10 of 14, some of them measured on thicker crystals, and two hosts' ionisation energies missed by 3% on average. Before doubtful measurements were set aside those were 25 of 29, 10 of 15 and, for three hosts, 6%. No formation energy was checked against a measurement. In r²SCAN+rVV10, and mostly in Mo and W dichalcogenides, a cell about twice as large moved formation energies and levels by 0.02 eV on average (under 1% of the mean energy or gap), though a shallow carrier's can move by 0.2. In that functional VASP repeated 49 formation energies to 0.02 eV on average (0.7% of their mean size), and 99 levels to under 0.01 eV (0.3% of the gap). In 59 cases from across this kind, a search with three times the starts found an HSE06 state that was over 0.1 eV lower (4% of a typical gap) at 10 of 195 charges, by up to 0.85 eV, though at none in a Mo or W dichalcogenide.", "definitions": "A defect counts as named while its guests stay near their sites and no other atom leaves its own by most of a bond. Other defects of the same atoms, such as swaps, weren't searched in full. Charge transition levels are thermodynamic, between the lowest shapes and spins found at each charge, and include the weakly screened energy of charging a sheet in vacuum. Of the band gaps, only the screened hybrid's and G₀W₀'s have that energy too, so a level just beyond another method's edge (a negative depth) can be inside a free sheet's gap. The screened hybrid's depths can be a few tenths of an eV too large, as its gap is mostly wider than G₀W₀'s and lacks spin–orbit coupling. A substrate or a dielectric would narrow the gap, and make donors and acceptors shallower. A carrier spreads over the cell if its mean weight on the outer half of the atoms is over 60% of that on all. A charge that is only such a carrier isn't counted, and a method that doesn't hold a charge has no value for its levels. A defect that is positive at mid-gap acts as a donor, and one that is negative as an acceptor, while a neutral one may still be a deep trap. There two charges are given where a level lies within 0.1 eV, and a neutral defect's spread carrier counts as given up. The screening length is 2π times the in-plane polarisability. One-electron levels are Kohn–Sham eigenvalues above that method's valence band, aligned by the far atoms with no charge correction. They're among the ten bands on either side of the last filled one, less those that spread over the cell. Without spin or spin–orbit coupling each holds two electrons. HSE06's solid reservoirs have r²SCAN+rVV10's cells, which are scaled to its own minimum unless they hold layers, chains or molecules. In a limit that is rich in one of the host's elements, the monolayer sets the other's, and no further compound is considered. A method in which the monolayer is unstable against its elements has no such limits. Heights count from the bent sheet, and nearest atoms are in Å from the defect's middle, with z along the normal. Moments are Hirshfeld's. A small v is a vacancy.", "notes": ["In r²SCAN+rVV10 the level to the charge +2 lies well inside the valence band, and isn't listed.", "In r²SCAN+rVV10 the level to the charge -2 lies well inside the conduction band, and isn't listed."], "host_values": {"lattice_constants_Å": {"HSE06": [4.091], "r²SCAN+rVV10": [4.064], "rev-vdW-DF2": [4.107]}, "bonds_in_HSE06_Å": {"Ga–Ga": [2.45], "Ga–Te": [2.67]}, "band_gap_eV": {"HSE06": 2.17, "screened hybrid": 2.83, "r²SCAN+rVV10": 1.85, "rev-vdW-DF2": 1.45, "r²SCAN+rVV10 with spin–orbit coupling": 1.71, "G₀W₀ from r²SCAN, on HSE06's structure": 2.87}, "valence_band_from_the_vacuum_eV": {"HSE06": -5.73, "screened hybrid": -6.09, "r²SCAN+rVV10": -5.54, "rev-vdW-DF2": -5.5, "r²SCAN+rVV10 with spin–orbit coupling": -5.41}, "static_screening_length_in_r²SCAN+rVV10_Å": 44.5, "carriers_trapped_by_the_perfect_sheet": {"about": "In the same cells and methods, the sheet with no defect was searched for a pair of holes or of electrons that traps itself, from joined atoms and broken bonds, and in HSE06 for a single carrier, from a few distortions. A positive depth means that they are lower trapped than in the band, and a negative one that the state is metastable. No barrier to trapping was calculated, and none of this was checked against a measurement.", "states": [{"carriers": "a hole", "structure_in_HSE06": "No bond is made or broken. The largest moment is 0.07 μB, on Te.", "transition": "(+1/0)", "above_the_valence_band_eV": {"HSE06": -0.29, "screened hybrid": 0.07}}]}, "formation_energy_eV_per_formula_unit": {"HSE06": -0.93, "r²SCAN+rVV10": -0.72, "rev-vdW-DF2": -0.58}}, "formation_energy_when_neutral_eV": {"from fcc Au and solid Te (P3_121)": {"HSE06": 2.28, "r²SCAN+rVV10": 2.27, "rev-vdW-DF2": 1.86}, "on the two limits": "They are lower bounds, since a guest's own compounds with the host's elements may form first, which can raise them by several eV.", "Ga-rich, with Au from fcc Au": {"HSE06": 1.35, "r²SCAN+rVV10": 1.55, "rev-vdW-DF2": 1.28}, "Te-rich, with Au from fcc Au": {"HSE06": 2.28, "r²SCAN+rVV10": 2.27, "rev-vdW-DF2": 1.86}}, "charge_with_the_Fermi_level_at_mid_gap": {"HSE06": "0", "screened hybrid": "0", "r²SCAN+rVV10": "0", "rev-vdW-DF2": "+1 or 0"}, "charges_stable_within_the_gap": {"HSE06": [1, 0, -1], "screened hybrid": [1, 0, -1]}, "charge_transition_levels": [{"transition": "(+1/0)", "from_the_vacuum_eV": {"HSE06": -4.77, "screened hybrid": -4.86, "r²SCAN+rVV10": -4.75, "rev-vdW-DF2": -4.79, "r²SCAN+rVV10 with spin–orbit coupling": -4.81}, "above_the_valence_band_eV": {"HSE06": 0.96, "screened hybrid": 1.23, "r²SCAN+rVV10": 0.78, "rev-vdW-DF2": 0.71, "r²SCAN+rVV10 with spin–orbit coupling": 0.6}, "below_the_conduction_band_eV": {"HSE06": 1.21, "screened hybrid": 1.61, "r²SCAN+rVV10": 1.06, "rev-vdW-DF2": 0.75, "r²SCAN+rVV10 with spin–orbit coupling": 1.11}}, {"transition": "(0/-1)", "from_the_vacuum_eV": {"HSE06": -4.05, "screened hybrid": -4.08, "r²SCAN+rVV10": -4.0, "rev-vdW-DF2": -4.16, "r²SCAN+rVV10 with spin–orbit coupling": -4.03}, "above_the_valence_band_eV": {"HSE06": 1.68, "screened hybrid": 2.01, "r²SCAN+rVV10": 1.54, "rev-vdW-DF2": 1.34, "r²SCAN+rVV10 with spin–orbit coupling": 1.38}, "below_the_conduction_band_eV": {"HSE06": 0.5, "screened hybrid": 0.82, "r²SCAN+rVV10": 0.31, "rev-vdW-DF2": 0.12, "r²SCAN+rVV10 with spin–orbit coupling": 0.33}}], "agreement_of_the_methods": "HSE06, r²SCAN+rVV10 and rev-vdW-DF2 agree on the sign of the formation energy from the elements, and span 0.42 eV, or 18% of the largest. HSE06, screened hybrid, r²SCAN+rVV10 and rev-vdW-DF2 agree on its charge at mid-gap, though a level lies close to there. From the vacuum, the 4 functionals' (+1/0) levels span 0.11 eV, or 5% of HSE06's gap. From the vacuum, the 4 functionals' (0/-1) levels span 0.16 eV, or 7% of HSE06's gap.", "states": [{"charge": 1, "method": "HSE06", "net_spin_μB": 0, "structure": "One Au lies 0.34 Å inwards from a site of Te, with 3 Ga at 2.61 Å.", "Bader_charges_e": ["Au -0.48"], "one_electron_levels_in_the_gap_eV": {"HSE06": ["1.55 (×2): empty, 49% on Ga, 32% on Te, 20% on Au"], "r²SCAN+rVV10 with spin–orbit coupling": ["0.96 (×2): empty", "1.24 (×2): empty"]}, "charge_correction_eV": 0.65, "nearest_atoms": ["Au 0.00 0.00 2.03", "Ga 0.00 -2.41 1.05", "Ga 2.09 1.21 1.05", "Ga -2.09 1.21 1.04", "Te -2.00 3.48 2.42", "Te 2.01 -3.47 2.42", "Te 4.01 0.00 2.42", "Te 2.00 3.48 2.42", "Te -4.01 0.00 2.42", "Te -2.01 -3.47 2.42"], "next_states_found": [{"higher_by_eV": {"HSE06": 0.09}, "net_spin_μB": 0, "structure": "One Au lies 1.92 Å inwards from a site of Te, with 6 Ga at 2.54 (×3) and 3.04 (×3) Å and 1 Te at 3.16 Å."}]}, {"charge": 0, "method": "HSE06", "net_spin_μB": 1, "structure": "One Au lies 0.42 Å inwards and 0.09 Å sideways from a site of Te, with 3 Ga at 2.52 Å.", "largest_moments_μB": ["Au 0.22", "Ga 0.19", "Ga 0.07", "Ga 0.07"], "Bader_charges_e": ["Au -0.59"], "one_electron_levels_in_the_gap_eV": {"HSE06": ["0.97: up, filled, 48% on Ga, 33% on Te, 19% on Au", "1.80: up, empty, 47% on Ga, 34% on Te, 19% on Au", "1.68: down, empty, 49% on Ga, 32% on Te, 18% on Au", "1.93: down, empty, 47% on Ga, 34% on Te, 18% on Au"], "r²SCAN+rVV10 with spin–orbit coupling": ["0.78: filled", "1.19: empty", "1.40: empty", "1.54: empty"]}, "nearest_atoms": ["Au 0.00 0.00 2.03", "Ga 0.00 -2.38 1.23", "Ga -1.91 1.40 1.16", "Ga 1.91 1.40 1.16", "Te 3.92 0.10 2.44", "Te -3.92 0.10 2.44", "Ga 0.00 -2.36 -1.24", "Ga -2.00 1.28 -1.30", "Ga 2.00 1.28 -1.30", "Te -2.05 -3.53 2.49", "Te 2.05 -3.53 2.49", "Te 2.02 3.69 2.50", "Te -2.02 3.69 2.50"]}, {"charge": -1, "method": "HSE06", "net_spin_μB": 0, "structure": "One Au lies 0.48 Å inwards and 0.16 Å sideways from a site of Te, with 3 Ga at 2.43 and 2.46 (×2) Å. Around a taken site of Te, Ga–Ga has closed from 4.09 to 3.39 Å.", "Bader_charges_e": ["Au -0.68"], "one_electron_levels_in_the_gap_eV": {"HSE06": ["0.04: filled, 64% on Te, 36% on Ga", "0.08: filled, 59% on Te, 37% on Ga", "1.06: filled, 49% on Ga, 34% on Te, 17% on Au"], "r²SCAN+rVV10 with spin–orbit coupling": ["0.00 (×2): filled", "0.05 (×2): filled", "0.91 (×2): filled"]}, "charge_correction_eV": 0.66, "nearest_atoms": ["Au 0.00 0.00 2.03", "Ga 0.00 -2.35 1.43", "Ga -1.69 1.59 1.22", "Ga 1.69 1.59 1.22", "Te -3.81 0.20 2.44", "Te 3.81 0.20 2.44", "Ga 0.00 -2.38 -1.07", "Ga -1.97 1.38 -1.22", "Ga 1.97 1.38 -1.22"]}], "run_times": ["r²SCAN+rVV10 single point in our DFT code (36 atoms): 15 s on 4 vCPUs (AMD EPYC).", "r²SCAN+rVV10 rough relaxations of the search, up to eight in turn, in our DFT code, 16 runs (36 atoms): 41 to 1,565 s each on 4 vCPUs (AMD EPYC 9755).", "relaxations with a learned potential, and not DFT (36 atoms): 4 s on one shared H100.", "r²SCAN+rVV10 single point in our DFT code, 5 runs (144 atoms): 76 to 461 s each on 16 vCPUs (AMD EPYC, AMD EPYC 9755).", "r²SCAN+rVV10 relaxation in our DFT code, in which at least one calculation stopped for want of memory (144 atoms): 472 s on 16 vCPUs (AMD EPYC 9755).", "r²SCAN+rVV10 relaxation in our DFT code (144 atoms): 17 s on one H100.", "r²SCAN+rVV10 relaxation in our DFT code, 7 runs (144 atoms): 270 to 730 s each on 16 vCPUs (AMD EPYC 9755).", "HSE06 single point in our DFT code (144 atoms): 19 s on one H200.", "HSE06 relaxation in our DFT code, 8 runs (144 atoms): 15 to 27 s each on one H100.", "HSE06 search for a lower electronic state in our DFT code, 4 runs (144 atoms): 52 to 71 s each on one H100.", "r²SCAN+rVV10 search for a lower electronic state in our DFT code, in which at least one calculation stopped for want of memory, 2 runs (144 atoms): 813 to 1,123 s each on 16 vCPUs (AMD EPYC 9755).", "r²SCAN+rVV10 search for a lower electronic state in our DFT code, 2 runs (144 atoms): 19 to 26 s each on one H100.", "screened hybrid single point in our DFT code (144 atoms): 62 s on one H200.", "screened hybrid single point with a search for a lower electronic state in our DFT code, 3 runs (144 atoms): 83 to 170 s each on one H100.", "rev-vdW-DF2 single point in our DFT code (144 atoms): 58 s on 16 vCPUs (AMD EPYC).", "rev-vdW-DF2 relaxation with a search for a lower electronic state in our DFT code, 3 runs (144 atoms): 264 to 629 s each on 16 vCPUs (AMD EPYC 9755).", "r²SCAN+rVV10 spin–orbit single point in our DFT code (144 atoms): 23 s on one H200.", "r²SCAN+rVV10 spin–orbit single point with a search for a lower electronic state in our DFT code, 3 runs (144 atoms): 28 to 59 s each on one H100.", "r²SCAN+rVV10 search for a lower electronic state in our DFT code (144 atoms): 932 s on 16 vCPUs (AMD EPYC 9755)."]}